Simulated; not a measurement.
{"formula": "Sr2EuAsCl3", "space_group": "P4/mmm", "property": "magnetocrystalline anisotropy and orbital moments", "method": {"name": "r²SCAN with spin–orbit coupling, in the projected form, by second variation, and then self-consistently", "program": "dft", "known_error": "On insulators of Gd and Eu in our tests, the results that passed our checks missed the measured anisotropy by up to 0.4 meV for each such atom. r²SCAN has no unique form for spins that can tilt. On 60 random magnets with small cells, in the DFT code but with older PAW data and coarser k-meshes, the spin–orbit part in its multicollinear form, which we trust less, differed from the projected form's by a median of 21%, and had the other sign for 6."}, "notes": ["In the calculated order, spins are opposed in all of the Eu–Eu pairs at 5.99 Å and in none at 6.03 Å. The real crystal's pattern can be another.", "A half-filled f shell has next to no orbital moment, so its own anisotropy is small. In our tests on gadolinium and on compounds of it and of europium, the results that passed our checks missed the measured anisotropy by up to 0.4 meV for each such atom in insulators, in r²SCAN, and by up to 1.8 in metals, in PBEsol. Semilocal functionals put europium's filled f levels too high, so where they come near the Fermi level the miss can be larger. In our tests on its compounds they mostly came so near that no result passed them.", "The anisotropy is for 0 K, and includes the dipolar energy. We haven't tested the orbital moments against measurements.", "The remaining notes are on the crystal's structure and ground state.", "r²SCAN can make the volume of a compound of divalent Eu 5% too small.", "r²SCAN puts europium's filled 4f states too high, so the real gap may be much wider than r²SCAN's.", "r²SCAN+rVV10 can choose the wrong magnetic order, or give one to a crystal that really has none."], "structure": {"cell": {"a": 6.029, "c": 5.993}, "sites": [["Sr", "2e", 0, 0.5, 0.5], ["Eu", "1a", 0, 0, 0], ["As", "1b", 0, 0, 0.5], ["Cl", "1d", 0.5, 0.5, 0.5], ["Cl", "2f", 0, 0.5, 0]], "relaxed_in": "r²SCAN+rVV10", "starting_structure": "a calculated one from the Open Quantum Materials Database"}, "values": {"anisotropy_constant_MJ_per_m3": -0.73, "anisotropy_energy_meV_per_magnetic_atom": -0.99, "easy_plane_at_right_angles_to": "c", "direction_is_clear_of_the_known_error": true, "orbital_moments_μB": {"spins along c": {"Eu": -0.003}, "spins along a": {"Eu": -0.022}}}, "ground_state": {"method": "r²SCAN+rVV10", "program": "dft", "energy_above_hull_meV_per_atom": 36, "magnetic_order": "antiferromagnetic"}, "notes_on_the_results": {"notes": ["Spin–orbit coupling is added to the collinear state by second variation, and then self-consistently. In r²SCAN the spin moments within atomic spheres are Eu ±6.88 μB. Without spin–orbit coupling, and on a rough k-mesh, the gap is about 0.5 eV. With the coupling, the narrowest in the self-consistent runs is 0.26 eV.", "The spins lie in the plane at right angles to c. Along c they cost 0.99 meV per magnetic atom more, so K = −0.73 MJ/m³, to within about 0.01 from the k-points and their smearing.", "In meV per magnetic atom, the energy along a less that along c is made of −0.86 from spin–orbit coupling in second variation, −0.05 from making it self-consistent and −0.09 from the dipolar fields between the atoms (without a sample's shape). Half the change in each element's spin–orbit energy is Sr +0.04, Eu −0.97, As +0.03, Cl +0.01. That splits what two elements cause together equally between them, and would add up to the first part if second order were exact.", "Orbital moments are means over a site's atoms, projected on orthogonalised (Löwdin) atomic orbitals, in second variation, and positive where parallel to the atom's spin.", "The dipolar part is summed over the spin density of the run without spin–orbit coupling. It leaves out each atom's field on itself, taking an atom to be all the points that lie nearest to it. With touching spheres as the atoms, it would be −0.08 meV per magnetic atom, in place of −0.09.", "In its projected form, r²SCAN sees the spin density only along the direction that is being tested, so a tilt of the spins away from that direction has no exchange field.", "The finest k-mesh has 600 points, with a smearing of 0.05 eV. The directions are compared by their free energies at that smearing. The PAW data and the cutoff, of 429 eV, are the defaults of the DFT code."]}, "run_times": {"this_property": ["r²SCAN single point (14 atoms, 75 k-points, spin-polarised): 53 s on 16 vCPUs (Intel Xeon).", "NumPy and SciPy, dipolar sum over the spin density: 18 s on 16 vCPUs (Intel Xeon).", "r²SCAN single point with force-theorem magnetic anisotropy, continued from the converged state (14 atoms, 75 k-points, 600-point k-mesh for the non-self-consistent bands, spin-polarised): 93 s on 16 vCPUs (Intel Xeon).", "r²SCAN+SOC single point, 2 runs (14 atoms, 600 k-points, non-collinear): 2.6 to 3.2 min each on 16 vCPUs (Intel Xeon).", "Together these used 2.3 vCPU-hours."]}}